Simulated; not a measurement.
{"material": "I4/mmm In(001) on P4/mmm FePt(101)", "family": "joints between two conductors", "design": {"substrate": "FePt", "film": "In", "fit": 1}, "method": "One abrupt interface between two stoichiometric slabs in vacuum, at 0 K, with the film strained to the substrate. Indices are on the axes of each space group's standard setting. Each crystal was relaxed beforehand in r²SCAN+rVV10 in VASP. The learned potential PET-MAD ranked its faces and endings, and with D3 chose the arrangement, and but for magnetic metals and some other magnets set the film's thinning and inner displacements and each slab's far face, which DFT holds as they are. r²SCAN+rVV10 in our DFT code (PAW, 480 eV, dipole correction) relaxed up to 6 Å on each side of the interface, and the same atoms of each slab alone, for up to three pairs of endings. The values are those of the pair with the highest work of separation less the cost of its two cuts, which is the potential's less what the bare slabs gain in DFT.", "check_against_measurements": {"summary": "The works were compared with published values for 30 pairs. The 6 pairs of solid elements, whose values rest on estimated surface energies, were 0.27 J/m² off (root mean square), but the 24 of a metal on a carbide, nitride or boride, mostly measured as liquid drops and then raised by 28% (the median by which the solid metals' calculated surface energies exceed their liquids' measured surface tensions), were 1.3 J/m² too high on average, and their differences hardly beat predicting none (1.15 against 1.26 J/m²). The work functions of 41 faces, nearly all of elements, were 0.31 eV off, and 0.11 eV too low on average. Works between other compounds, and the distance, are unchecked. About a fifth of the library was added after this comparison: most of its magnets, ordered alloys and semimetals, every crystal of over 24 atoms, and those with Pr, Nd or a noble gas.", "properties": {"work of separation": {"bar": "missed, with an error in a change of 1.18 J/m², against a bar of 0.45 and 1.44 for predicting no change", "least_change_taken_as_resolved": "1.45 J/m²"}, "contact potential": {"bar": "missed, with an error in a change of 0.41 eV, against a bar of 0.30 and 0.82 for predicting no change", "least_change_taken_as_resolved": "0.45 eV"}}}, "warnings": ["Nothing tests how far the two crystals would react in time, or whether this interface could be grown. Other faces, endings or oxygen contents can give very different values."], "caution": "Some of these results are doubtful; see the notes after them.", "substrate": {"formula": "FePt", "space_group": "P4/mmm", "face": "(101)", "cells_in_the_ending": 1, "outer_planes_before_relaxing": "FePt, FePt at 2.2 Å", "on_the_relaxed_bare_face": "each element's outermost atom lies at a depth of 0.0 Å for Fe and 0.3 Å for Pt", "bare_work_function_eV": 4.79}, "film": {"formula": "In", "space_group": "I4/mmm", "face": "(001)", "cells_in_the_ending": 1, "outer_planes_before_relaxing": "In, In at 2.4 Å", "note": "The lattice lengths are the unstrained crystal's, and the bare levels the strained film's.", "bare_work_function_eV": 3.99}, "fit": "6 cells of In(001) on 5 of FePt(101), with [110] along [10-1], in 62.8 Å² and 90 atoms; the film is strained by −1.6% and −2.8% in the plane and +4.9% along its normal", "values": {"work_of_separation_J_per_m2": 2.31, "shortest_distance_across_A": 2.66, "contact_potential_eV": -0.8}, "standard_errors": {}, "definitions": {"work_of_separation_J_per_m2": "The energy to part the interface into two relaxed slabs, with the film still strained.", "shortest_distance_across_A": "The shortest distance between an atom of the substrate and one of the film.", "contact_potential_eV": "The film's work function less the substrate's, on the bare faces that join."}, "search": ["the learned potential PET-MAD, with D3's dispersion, relaxed 32 placings, and has a work of separation of 2.47 J/m² for this one", "FePt ends, before relaxing and in one cell of its face, in FePt, FePt at 2.2 Å", "FePt's (101) is (111) on the fcc-like axes that are often used for it", "the potential has no spin, and was given Cr in place of Fe", "in the search, ferromagnetic FePt kept its bulk's structure throughout"], "other_endings": [], "bonding": "shortest distance across 2.66 Å (In–Pt, the film's atom first); contacts within 1.17 times their covalent radii and 0.7 Å of both atoms' shortest: In–Pt 14.3 per nm² at 2.66–3.02 Å, In–Fe 12.7 per nm² at 2.74–3.17 Å", "structure": {"cell_A": [[0.0, 4.604, 0.0], [-13.636, 0.0, 0.0], [0.0, 0.0, 38.4]], "symbols": "Fe Pt Fe Pt Fe Pt Fe Pt Fe Pt Fe Pt Fe Pt Fe Pt Fe Pt Fe Pt Fe Pt Fe Pt Fe Pt Fe Pt Fe Pt Fe Pt Fe Pt Fe Pt Fe Pt Fe Pt Fe Pt Fe Pt Fe Pt Fe Pt Fe Pt Fe Pt Fe Pt Fe Pt Fe Pt Fe Pt In In In In In In In In In In In In In In In In In In In In In In In In In In In In In In", "substrate_atoms": 60, "positions_from_the_learned_potential_A": [[-10.91, 1.13, 7.67], [-9.55, 3.43, 7.67], [-10.91, 2.75, 9.87], [-9.55, 0.44, 9.87], [-10.91, 4.36, 12.07], [-9.55, 2.06, 12.07], [-10.91, 1.37, 14.26], [-9.55, 3.67, 14.26], [-10.91, 2.99, 16.46], [-9.55, 0.69, 16.46], [-10.91, 0.0, 18.66], [-9.55, 2.3, 18.66], [-8.18, 1.13, 7.67], [-6.82, 3.43, 7.67], [-8.18, 2.75, 9.87], [-6.82, 0.44, 9.87], [-8.18, 4.36, 12.07], [-6.82, 2.06, 12.07], [-8.18, 1.37, 14.26], [-6.82, 3.67, 14.26], [-8.18, 2.99, 16.46], [-6.82, 0.69, 16.46], [-8.18, 0.0, 18.66], [-6.82, 2.3, 18.66], [-5.45, 1.13, 7.67], [-4.09, 3.43, 7.67], [-5.45, 2.75, 9.87], [-4.09, 0.44, 9.87], [-5.45, 4.36, 12.07], [-4.09, 2.06, 12.07], [-5.45, 1.37, 14.26], [-4.09, 3.67, 14.26], [-5.45, 2.99, 16.46], [-4.09, 0.69, 16.46], [-5.45, 0.0, 18.66], [-4.09, 2.3, 18.66], [-2.73, 1.13, 7.67], [-1.36, 3.43, 7.67], [-2.73, 2.75, 9.87], [-1.36, 0.44, 9.87], [-2.73, 4.36, 12.07], [-1.36, 2.06, 12.07], [-2.73, 1.37, 14.26], [-1.36, 3.67, 14.26], [-2.73, 2.99, 16.46], [-1.36, 0.69, 16.46], [-2.73, 0.0, 18.66], [-1.36, 2.3, 18.66], [0.0, 1.13, 7.67], [-12.27, 3.43, 7.67], [0.0, 2.75, 9.87], [-12.27, 0.44, 9.87], [0.0, 4.36, 12.07], [-12.27, 2.06, 12.07], [0.0, 1.37, 14.26], [-12.27, 3.67, 14.26], [0.0, 2.99, 16.46], [-12.27, 0.69, 16.46], [0.0, 0.0, 18.66], [-12.27, 2.3, 18.66], [-10.82, 1.66, 30.73], [-10.82, 3.96, 28.29], [-10.82, 1.66, 25.86], [-10.83, 4.07, 23.5], [-10.74, 1.27, 21.03], [-1.73, 1.66, 30.73], [-1.73, 3.96, 28.29], [-1.73, 1.66, 25.86], [-1.81, 4.0, 23.53], [-1.48, 0.93, 20.98], [-13.09, 3.96, 30.73], [-13.09, 1.66, 28.29], [-13.09, 3.97, 25.86], [-13.17, 1.75, 23.41], [-12.83, 3.54, 21.02], [-6.28, 1.66, 30.73], [-6.28, 3.96, 28.29], [-6.28, 1.66, 25.86], [-6.21, 4.01, 23.54], [-6.5, 0.98, 21.01], [-4.0, 3.96, 30.73], [-4.0, 1.66, 28.29], [-4.0, 3.97, 25.86], [-4.01, 1.75, 23.27], [-4.02, 3.73, 20.98], [-8.55, 3.96, 30.73], [-8.55, 1.66, 28.29], [-8.55, 3.97, 25.86], [-8.52, 1.72, 23.48], [-8.57, 3.38, 21.0]], "relaxed_positions_A": [[-10.91, 1.13, 7.67], [-9.55, 3.43, 7.67], [-10.91, 2.75, 9.87], [-9.55, 0.44, 9.87], [-10.91, 4.36, 12.07], [-9.55, 2.06, 12.07], [-10.91, 1.41, 14.26], [-9.55, 3.7, 14.26], [-10.91, 3.0, 16.48], [-9.55, 0.72, 16.42], [-10.9, -0.12, 18.53], [-9.55, 2.25, 18.71], [-8.18, 1.13, 7.67], [-6.82, 3.43, 7.67], [-8.18, 2.75, 9.87], [-6.82, 0.44, 9.87], [-8.18, 4.36, 12.07], [-6.82, 2.06, 12.07], [-8.18, 1.41, 14.26], [-6.82, 3.7, 14.26], [-8.18, 3.02, 16.52], [-6.82, 0.72, 16.42], [-8.17, -0.06, 18.54], [-6.83, 2.27, 18.71], [-5.45, 1.13, 7.67], [-4.09, 3.43, 7.67], [-5.45, 2.75, 9.87], [-4.09, 0.44, 9.87], [-5.45, 4.36, 12.07], [-4.09, 2.06, 12.07], [-5.45, 1.41, 14.26], [-4.09, 3.7, 14.25], [-5.45, 3.0, 16.51], [-4.09, 0.71, 16.43], [-5.45, -0.11, 18.55], [-4.1, 2.21, 18.72], [-2.73, 1.13, 7.67], [-1.36, 3.43, 7.67], [-2.73, 2.75, 9.87], [-1.36, 0.44, 9.87], [-2.73, 4.36, 12.07], [-1.36, 2.06, 12.07], [-2.73, 1.42, 14.27], [-1.36, 3.7, 14.26], [-2.73, 3.01, 16.52], [-1.37, 0.73, 16.43], [-2.74, -0.09, 18.56], [-1.36, 2.28, 18.73], [0.0, 1.13, 7.67], [-12.27, 3.43, 7.67], [0.0, 2.75, 9.87], [-12.27, 0.44, 9.87], [0.0, 4.36, 12.07], [-12.27, 2.06, 12.07], [-0.01, 1.42, 14.27], [-12.28, 3.7, 14.26], [-0.01, 3.02, 16.52], [-12.28, 0.72, 16.42], [-0.03, -0.06, 18.56], [-12.27, 2.24, 18.71], [-10.84, 1.13, 30.65], [-10.84, 3.43, 28.22], [-10.84, 1.13, 25.79], [-10.84, 3.48, 23.23], [-10.86, 1.19, 20.93], [-1.75, 1.13, 30.65], [-1.75, 3.43, 28.22], [-1.75, 1.13, 25.79], [-1.74, 3.39, 23.41], [-1.76, 0.94, 21.02], [-13.11, 3.43, 30.65], [-13.11, 1.13, 28.22], [-13.11, 3.44, 25.79], [-13.08, 1.11, 23.34], [-13.27, 3.3, 20.99], [-6.29, 1.13, 30.65], [-6.29, 3.43, 28.22], [-6.29, 1.13, 25.79], [-6.32, 3.41, 23.38], [-6.16, 1.02, 20.99], [-4.02, 3.43, 30.65], [-4.02, 1.13, 28.22], [-4.02, 3.44, 25.79], [-4.03, 1.18, 23.38], [-3.98, 3.49, 21.05], [-8.57, 3.43, 30.65], [-8.57, 1.13, 28.22], [-8.57, 3.44, 25.79], [-8.61, 1.09, 23.3], [-8.38, 3.28, 20.97]], "largest_force_eV_per_A": 0.073}, "notes_on_the_results": {"warnings": ["The calculated cell of In differs in shape from its measured one by over 5%, so the fit and the strains may not be the real crystal's."]}, "run_times": ["structure search with the learned potential PET-MAD and D3 (90 atoms): 115 s on 16 vCPUs (AMD EPYC).", "r²SCAN+rVV10 relaxation of a slab in our DFT code, 4 runs (30 to 90 atoms): 61 to 1,383 s each on 16 vCPUs (AMD EPYC, Intel Xeon).", "r²SCAN+rVV10 single point of a slab in our DFT code (90 atoms): 334 s on 60 vCPUs (AMD EPYC).", "r²SCAN+rVV10 single point of a slab in our DFT code, 2 runs (30 to 60 atoms): 17 to 255 s each on 16 vCPUs (AMD EPYC)."]}